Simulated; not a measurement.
{"formula": "VSnSb", "space_group": "Fddd", "property": "magnetic moments under pressure", "method": {"name": "r²SCAN, from cells of slightly less and more volume with the shape and atoms relaxed, at 0 K", "program": "dft", "known_error": "In our tests of r²SCAN on three strongly magnetic metals, the net moment's fall with pressure was within 12% of the measured one in two of them, but three times too small in YFe₂, and in 29 crystals whose d ln m/d ln V was 1 or more, another meta-GGA found no magnetic order in half, and typically differed by a factor of two in the rest."}, "notes": ["r²SCAN can give V, Cr or Mn moments that are too large, or that the real metal lacks, and may then make it far too soft. In one test, on ten metals in which a third or more of the atoms were of those elements and had at least 1 μB, three bulk moduli were 24 to 43% below the measured ones, and the rest within 18%.", "The values leave out spin–orbit coupling.", "The remaining notes are on the crystal's structure and ground state.", "r²SCAN puts grey tin, the reference for Sn, about 0.1 eV per atom too far below white tin, the metal (against the real difference in Mehl et al., arXiv:2010.07168). So a metal's formation energy can be about 0.1 eV too high for each Sn atom, as our fit to measured intermetallics also finds, with a wide scatter. That changes its energy above the hull only where elemental Sn is a competing phase.", "r²SCAN can give a metal moments that are too large, or that the real one lacks, and can choose the wrong order."], "structure": {"origin_choice": 2, "cell": {"a": 5.372, "b": 9.464, "c": 19.139}, "sites": [["V", "16g", 0.125, 0.125, 0.2513], ["Sn", "16f", 0.125, 0.2912, 0.125], ["Sb", "16g", 0.125, 0.125, 0.5478]], "relaxed_in": "r²SCAN", "starting_structure": "a calculated one from the Open Quantum Materials Database"}, "values": {"log_moment_slope_with_log_volume": 8.93, "hydrostatic_bulk_modulus_GPa": 72.3}, "ground_state": {"method": "r²SCAN", "program": "dft", "energy_above_hull_meV_per_atom": 91, "magnetic_order": "antiferromagnetic"}, "notes_on_the_results": {"notes": ["With 2% less and more volume (steps of 0.02 in ln V), and the shape and atoms relaxed, in the same magnetic order, the pressure changes by +1.51 and −1.38 GPa, which is a bulk modulus of 72.3 GPa. Each 1% of volume changes a by 0.31%, b by 0.34% and c by 0.35%.", "The integral of the spin density's size, which is 0.48 μB per atom, changes by −19.70% when squeezed and by +16.01% when stretched, so d ln m/d ln V is 8.93."]}, "run_times": {"this_property": ["r²SCAN relaxation in a fixed cell, 6 runs (12 atoms, 384 k-points, spin-polarised): from 78 s to 2.6 min (both of those: 3 steps) on 16 vCPUs, summing to 12 min."]}}